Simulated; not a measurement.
{"formula": "RbCeMnSe3", "space_group": "Cmcm", "property": "refractive index and optical absorption", "method": {"name": "r²SCAN+rVV10 by independent particles, moved to HSE06's gap, without excitons, local fields, phonons or spin–orbit coupling", "program": "dft", "known_error": "We have no test on magnets, and in our tests on 54 other crystals with direct gaps over 1.2 eV, it missed the refractive index measured below the gap by 3% on average."}, "notes": ["Spin–orbit coupling, which is left out, splits a partly filled f shell, and may change the gap and this spectrum markedly.", "The onsets share the error of HSE06's gap. In our tests on 44 magnetic insulators of 3d metals, HSE06 missed the measured gap, mostly an edge of absorption, by 0.7 eV on average, and was usually too wide.", "The remaining notes are on the crystal's structure and ground state.", "r²SCAN leaves the 4f electron of trivalent Ce at the Fermi level, which can make an insulator a metal. A partly filled 4f shell has several states in r²SCAN, and a calculation can end in one that is up to 0.1 eV per atom above the lowest.", "r²SCAN+rVV10 can choose the wrong magnetic order, or give one to a crystal that really has none."], "caution": "Some of these results are doubtful; see the notes after them.", "structure": {"cell": {"a": 4.314, "b": 14.821, "c": 11.441}, "sites": [["Rb", "4c", 0, 0.2572, 0.25], ["Ce", "4a", 0, 0, 0], ["Mn", "4c", 0, 0.5375, 0.25], ["Se", "4c", 0, 0.9408, 0.25], ["Se", "8f", 0, 0.372, 0.567]], "relaxed_in": "r²SCAN+rVV10", "starting_structure": "a calculated one from the Alexandria database"}, "values": {"refractive_index_at_long_wavelengths": 2.11, "electronic_permittivity": 4.44, "refractive_index_at_589_nm": 2.18, "refractive_index_at_589_nm_by_polarisation": {"along a": 2.24, "along b": 2.07, "along c": 2.24}, "birefringence_at_long_wavelengths": 0.143, "birefringence_at_589_nm": 0.171, "abbe_number": 19, "onset_of_direct_absorption_at_1_per_μm_eV": 2.98, "onset_above_band_gap_eV": 0.06, "onset_of_direct_absorption_at_10_per_μm_eV": 4.62, "direct_absorption_at_589_nm_per_μm": 0, "efficiency_of_an_ideal_solar_cell_0.5_μm_thick_by_direct_absorption_percent": 3.4}, "ground_state": {"method": "r²SCAN+rVV10", "program": "dft", "energy_above_hull_meV_per_atom": 15, "magnetic_order": "antiferromagnetic"}, "notes_on_the_results": {"notes": ["Every transition is moved up by 2.12 eV, which makes the least direct gap 2.98 eV, as in HSE06. The band gap in HSE06 is 2.92 eV, and without phonons nothing is absorbed between the two.", "The transition across r²SCAN+rVV10's least direct gap is forbidden or nearly so: its Kane energy 2|p|²/m is under 0.01 eV. The first transition at that point whose mean Kane energy is 1 eV or more lies 2.79 eV higher.", "Some polarisation reaches 1 per μm at 2.98 eV, and at 4.36 eV all of them do, a spread of 1.38 eV. By axis, it is first reached at 2.98 eV along a, 4.36 eV along b and 3.01 eV along c. In between, the strongest absorption falls back to 0.23 per μm, at 3.21 eV.", "Up to 10 eV, the mean ε₂, smoothed by 0.1 eV, has peaks of 6.1 at 5.8 eV, 5.0 at 6.6 eV, 6.7 at 8.5 eV and 6.0 at 9.6 eV.", "Sunlight (AM1.5G) offers 2.3 mA/cm² above the band gap of 2.92 eV, of which a film 500 nm thick on a mirror, with no reflection at its front, absorbs 1.4 by direct transitions. With only the radiative loss of a perfect absorber with that gap, a film's efficiency would be 3.4%. That is as uncertain as the absorption near the edge.", "The shift exceeds the gap that it corrects, so the strength of the absorption near the edge is uncertain. Where that absorption is strong, the index is uncertain too, even at long wavelengths. In a magnet one shift for all transitions is crude, and those within an ion's own shell, which colour many such crystals, are missing. Its magnetic order, with its orbitals, has less symmetry than the given structure, and so adds to any difference between polarisations. Domains, or warmth, would average that part out. r²SCAN+rVV10 misplaces the f levels of Ce, so the transitions from or to them are unreliable.", "The remaining notes are on the crystal's structure and ground state.", "Beside the open 4f shell of trivalent Ce, the gap in r²SCAN+rVV10 usually opens at the 4f levels, and one of this size was typically a third of HSE06's in our tests."]}, "run_times": {"this_property": ["HSE06 single point with band energies (24 atoms, 12 k-points, bands at 6 k-points, spin-polarised): 33 min on 32 vCPUs (Intel Xeon).", "r²SCAN+rVV10 single point with independent-particle optics, 2 runs (24 atoms, 60 k-points, spin-polarised): 4.3 min (1 k-point for the optics, 106 empty bands) and 2.3 h (196 empty bands, k·p interpolation between the k-points) on 16 vCPUs (Intel Xeon).", "Together these used 55 vCPU-hours."]}}